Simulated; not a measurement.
{"formula": "V6CrPt", "space_group": "Amm2", "property": "magnetocrystalline anisotropy and orbital moments", "method": {"name": "r²SCAN with spin–orbit coupling, in the projected form, by second variation, summed by tetrahedra, without the spins' canting", "program": "dft", "known_error": "On 20 ferromagnetic metals in our tests, given their measured structures and orders, it had the measured easy direction for 16 and the anisotropy constant within a factor of two for 10, but another order can reverse its sign. r²SCAN has no unique form for spins that can tilt. On 60 random magnets with small cells, in the DFT code but with smearing, older PAW data and coarser k-meshes, the spin–orbit part in its multicollinear form, which we trust less, differed from the projected form's by a median of 21%, and had the other sign for 6."}, "notes": ["With so heavy an element, second variation can be a third off a self-consistent result.", "The anisotropy is for 0 K, and includes the dipolar energy. We haven't tested the orbital moments against measurements.", "The remaining notes are on the crystal's structure and ground state.", "r²SCAN puts the magnetic metals Cr, Fe and Co too low in energy beside many of their compounds, so one that has been made can seem unstable, most of all where that element is among its competing phases.", "r²SCAN can give a metal moments that are too large, or that the real one lacks, and can choose the wrong order."], "values": {"anisotropy_constant_MJ_per_m3": 0.19, "anisotropy_energy_meV_per_magnetic_atom": 0.042, "easy_axis": "b", "hard_axis": "a", "direction_is_clear_of_the_k_point_error": false, "orbital_moments_μB": {"spins along b": {"V2": -0.008, "V3": -0.005, "V4": -0.01, "Cr": 0.018}, "spins along c": {"V2": -0.008, "V3": 0.0, "V4": -0.009, "Cr": -0.006}}}, "structure": {"cell": {"a": 3.001, "b": 8.426, "c": 8.381}, "sites": [["V", "2a", 0, 0, 0], ["V", "2b", 0.5, 0, 0.2435], ["V", "4d", 0, 0.2436, 0.2425], ["V", "4e", 0.5, 0.2471, 0.4926], ["Cr", "2a", 0, 0, 0.4825], ["Pt", "2b", 0.5, 0, 0.7444]], "relaxed_in": "r²SCAN", "starting_structure": "a calculated one from the Alexandria database"}, "ground_state": {"method": "r²SCAN", "program": "dft", "energy_above_hull_meV_per_atom": 82, "magnetic_order": "ferrimagnetic", "kind_of_order_is_decided_in_this_method": false}, "notes_on_the_results": {"notes": ["In the calculated order, spins are opposed in all of the Cr–V4 pairs at 2.57 Å and in none of the Cr–Cr pairs at 3.00 Å. An element's sites are numbered as they come in the structure. The real crystal's pattern can be another.", "Spin–orbit coupling is added to the collinear state by second variation. In r²SCAN the spin moments within atomic spheres are V1 0.11, V2 −0.41, V3 0.20, V4 −0.58, Cr 1.51 μB. The magnetic atoms are taken to be those of V4 and Cr.", "The easiest direction comes out as b. Spins along c cost 0.042 meV per magnetic atom more, and along a, the hardest, 0.134. The barrier between the first two is K = 0.190 MJ/m³, to within about 0.101 from the k-points and how they are summed. K is too near its error, so which direction is easier isn't settled.", "In meV per magnetic atom, the energy along c less that along b is made of +0.057 from spin–orbit coupling in second variation with smearing, −0.012 from removing the smearing and −0.004 from the dipolar fields between the atoms (without a sample's shape). Half the change in each element's spin–orbit energy is V +0.007, Cr −0.016, Pt +0.080. That splits what two elements cause together equally between them, and would add up to the first part if second order were exact.", "Orbital moments are means over a site's atoms, projected on orthogonalised (Löwdin) atomic orbitals, in second variation, and positive where parallel to the atom's spin.", "The dipolar part is summed over the spin density of the run without spin–orbit coupling. It leaves out each atom's field on itself, taking an atom to be all the points that lie nearest to it.", "In its projected form, r²SCAN sees the spin density only along the direction that is being tested, so a tilt of the spins away from that direction has no exchange field. Symmetry lets the spins cant when they lie along some of these directions. The projected form leaves out the energy of that canting, which can exceed the whole anisotropy, and reverse its sign.", "The finest k-mesh has 11,664 points. The directions' energies are summed on it by tetrahedra, which have no smearing but converge more slowly with the k-mesh. The density, the spin and orbital moments and the elements' shares have a Gaussian smearing of 0.1 eV. The PAW data and the cutoff, of 627 eV, are the defaults of the DFT code."]}, "run_times": {"this_property": ["r²SCAN single point (8 atoms, 432 k-points, spin-polarised): 73 s on 4 vCPUs (Intel Xeon).", "NumPy and SciPy, dipolar sum over the spin density: 5 s on 4 vCPUs (Intel Xeon).", "r²SCAN single point with force-theorem magnetic anisotropy, continued from the converged state, 2 runs (8 atoms, 432 k-points, spin-polarised): 9.8 min (3,456-point k-mesh for the non-self-consistent bands) and 24 min (11,664-point k-mesh for the non-self-consistent bands) on 4 vCPUs (Intel Xeon).", "Together these used 2.3 vCPU-hours."]}}